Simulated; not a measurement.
{"formula": "Hf4Ir2In5", "space_group": "P2/m", "property": "electric field gradients and quadrupole couplings", "method": {"name": "r²SCAN", "program": "dft", "known_error": "These runs use's own PAW data, which differ from the ground state's."}, "notes": ["The gradients are for atoms at rest. Vzz is the tensor's principal value of largest size. A coupling is the size of eQVzz/h, for the isotope's tabulated quadrupole moment Q (Stone, IAEA, INDC(NDS)-0833, 2021). A site's number counts its element's sites in the structure's order.", "Spin–orbit coupling is left out, which can move the gradients at and beside Hf, Ir and In. In our tests it moved some heavy elements' by next to nothing, and Bi's in Bi₂Se₃ by over half."], "structure": {"cell": {"a": 7.584, "b": 3.252, "c": 9.352, "beta": 93.69}, "sites": [["Hf", "2m", 0.2913, 0, 0.5659], ["Hf", "2m", 0.3095, 0, 0.1449], ["Ir", "2n", 0.4172, 0.5, 0.3604], ["In", "1b", 0, 0.5, 0], ["In", "2n", 0.0337, 0.5, 0.3296], ["In", "2n", 0.3439, 0.5, 0.8627]], "relaxed_in": "r²SCAN", "starting_structure": "a calculated one, made by putting other elements into a structure from the Materials Project or the Crystallography Open Database and relaxing it with the learned potential PET-OMat"}, "values": {"sites": {"Hf1": {"Vzz_1e21_V_per_m2": 13.1, "asymmetry": 0.78, "isotope": "177Hf", "quadrupole_coupling_size_MHz": 1070, "highest_NQR_line_MHz": 214}, "Hf2": {"Vzz_1e21_V_per_m2": 21.3, "asymmetry": 0.62, "isotope": "177Hf", "quadrupole_coupling_size_MHz": 1734, "highest_NQR_line_MHz": 357}, "Ir": {"Vzz_1e21_V_per_m2": 30.4, "asymmetry": 0.62, "Vzz_axis": "along b", "isotope": "191Ir", "quadrupole_coupling_size_MHz": 599, "highest_NQR_line_MHz": 318}, "In1": {"Vzz_1e21_V_per_m2": -16.8, "asymmetry": 0.79, "isotope": "115In", "quadrupole_coupling_size_MHz": 314, "highest_NQR_line_MHz": 49.5}, "In2": {"Vzz_1e21_V_per_m2": -12.6, "asymmetry": 0.49, "isotope": "115In", "quadrupole_coupling_size_MHz": 236, "highest_NQR_line_MHz": 38.5}, "In3": {"Vzz_1e21_V_per_m2": -10.4, "asymmetry": 0.39, "isotope": "115In", "quadrupole_coupling_size_MHz": 195, "highest_NQR_line_MHz": 32.1}}}, "ground_state": {"method": "r²SCAN", "program": "dft", "energy_above_hull_meV_per_atom": 29, "magnetic_order": "none"}, "notes_on_the_results": {"notes": ["By Löwdin's projections in the DFT code, Ir's d orbitals hold 7.96 electrons, and dxy + dx²−y² − (dxz + dyz)/2 − dz² is +0.04, with z along the axis of Vzz. These counts move charge from anions to cations, so they compare only between sites with like neighbours, and to about 0.03 electron. A positive imbalance makes Vzz more positive, but uneven p orbitals, which aren't counted, often outweigh it.", "The gradient at Ir is less sure than the known error says.", "At Hf1, Hf2, In1, In2 and In3, a coarser mesh of k-points may change the gradient by up to a quarter, or by 0.04 × 10²¹ V/m² where it is small."]}, "run_times": {"this_property": ["r²SCAN single point with electric field gradients (11 atoms, 780 k-points): 34 s on 16 vCPUs (Intel Xeon).", "r²SCAN single point with electric field gradients on a coarser k-mesh as a check (11 atoms, 400 k-points): 67 s on 4 vCPUs (Intel Xeon).", "r²SCAN single point (11 atoms, 400 k-points): 29 s on 16 vCPUs (AMD EPYC).", "Together these used 21 vCPU-minutes."]}}